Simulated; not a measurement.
{"formula": "Ba3IrIn", "space_group": "P2_1/c", "property": "Mössbauer parameters", "of": {"nucleus": "193Ir"}, "method": {"name": "r²SCAN", "program": "our DFT code", "known_error": "In our tests its isomer shifts missed 7 measured ones by 0.12 mm/s on average, of a range of 2.5, but none was in an alloy."}, "notes": ["The parameters are for atoms at rest. They are calculated with harder PAW data than usual. Velocities are for the γ ray of 73 keV. The splitting has the sign of eQVzz, for the ground level's tabulated quadrupole moment Q of +751 mb (Stone, IAEA, INDC(NDS)-0833, 2021).", "The isomer shift is against Ir metal, from the density at the nucleus by a straight line that is fitted to the measured shifts of 7 sites. So few sites make the known error itself unsure, and five of them are complex ions, which we calculated in salts of our own choice. We have compared this nucleus's splitting with measurement in only one oxide, where they agreed.", "Spin–orbit coupling is left out, which can move the gradients at and beside Ir and In. In our tests it moved some heavy elements' by next to nothing, and Bi's in Bi₂Se₃ by over half.", "In our repeats, our DFT code's and VASP's largest splittings of this nucleus differed by over a quarter in 8 of 34 crystals."], "structure": {"cell": {"a": 11.086, "b": 6.093, "c": 11.814, "beta": 99.19}, "sites": [["Ba", "4e", 0.0263, 0.0817, 0.1542], ["Ba", "4e", 0.252, 0.0063, 0.4462], ["Ba", "4e", 0.4123, 0.5194, 0.649], ["Ir", "4e", 0.0659, 0.5748, 0.0879], ["In", "4e", 0.2682, 0.5068, 0.251]], "relaxed_in": "r²SCAN", "starting_structure": "a calculated one from the Alexandria database"}, "values": {"sites": {"Ir": {"isomer_shift_mm_per_s": 1.9}}}, "ground_state": {"method": "r²SCAN", "program": "our DFT code", "energy_above_hull_meV_per_atom": 56, "magnetic_order": "none"}, "notes_on_the_results": {"notes": ["By Löwdin's projections, Ir's d orbitals hold 8.16 electrons, and dxy + dx²−y² − (dxz + dyz)/2 − dz² is +0.27, with z along the axis of Vzz. These counts move charge from anions to cations, so they compare only between sites with like neighbours, and to about 0.03 electron. A positive imbalance makes Vzz more positive, but uneven p orbitals, which aren't counted, often outweigh it."]}, "run_times": {"this_property": ["Our DFT code, r²SCAN single point with electric field gradients, 2 runs (20 atoms, 800 eV cutoff): 1.7 min (120 k-points) and 9.6 min (252 k-points) on 16 vCPUs.", "Our DFT code, r²SCAN single point (20 atoms, 120 k-points): 71 s on 16 vCPUs (Intel Xeon).", "Together these used 3.3 vCPU-hours."]}}